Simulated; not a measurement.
{"step": "CHCCCHCCHO* → CHCCCHCCO* + H*", "face": "Ir(100)", "about": "Part of a network of reactions for the thermal atomic layer deposition of Ir on itself. The slab was cut from the crystal at rev-vdW-DF2's lattice (a = 3.859 Å), and is 7.7 Å thick, with its lowest 60% of atoms held. In rev-vdW-DF2 its surface energy is 22% above that of the lowest face that was tried, (111). In rev-vdW-DF2's tests of this slab with Cl, CO and an adatom, a finer k-mesh than the energies' moved an energy of adsorption by up to 0.009 eV (0.5%), a wider cell (where the site was the same) by 0.02 eV (0.9%), and more held layers by 0.06 eV (3.3%), where the percentages are of those energies' mean size. This face is as it was cut. A real clean Ir(100) takes on a denser, nearly hexagonal top layer, which many adsorbates undo, and which wasn't calculated.", "method": "Plane-wave PAW DFT in our DFT code. rev-vdW-DF2 made the structures and vibrations, from starts that learned potentials proposed, and r²SCAN+rVV10, optB88-vdW and RPBE are single points on those structures. optB88-vdW is close kin to rev-vdW-DF2, so their agreement shows little, and RPBE has no dispersion, so it binds large fragments too weakly. A star marks what is adsorbed. Each fragment is alone in its cell on a clean face, where a film that grows is crowded and rough. Energies are electronic, with no zero-point energy unless they say so. The slab is Ir80, with its lowest 48 atoms held, in a cell of 1.19 nm² by 25 Å, with a dipole correction. Its k-mesh is 2×2 shifted for structures and 3×3 shifted for energies, which are extrapolated from a Gaussian smearing of 0.2 eV. Each energy had a search for lower electronic states. rev-vdW-DF2's also tested for a magnet, and the other methods have spin only where it found one. Wavenumbers are with the slab held still, so by the reduced mass the stretch of a bond to one of its atoms is too low, by up to about half where that atom is much the lighter. Reactants and products are each at their lowest found, and apart, from runs that aren't among those timed here. Atoms count as bonded within 1.22 times the sum of their covalent radii plus 0.1 Å, and hollows of different stacking aren't told apart.", "search": "The learned potential PET-MAD began 18 scans and 40 guesses with the bonds half made, and refined the lowest, which it also tried at 24 other places. Another learned potential climbed from 32 copies of the lowest tops. DFT tried 3 of the lowest paths, and a lower one may exist. Moves between sites and conformers are taken to be faster than the step. One calculator jumped between all these structures, which is the likely cause of any warning on its trajectory's energy.", "known_errors": ["Against 15 barriers of small molecules on Ru, Rh, Ir and NiAl, derived from measurements (three are those of functionals that match molecular beams, one of them RPBE), the mean absolute error was 0.41 eV (46% of the mean size) in rev-vdW-DF2, 0.50 (55%) in r²SCAN+rVV10, 0.35 (39%) in optB88-vdW and 0.16 (18%) in RPBE. On average rev-vdW-DF2 put the 7 from the gas 0.56 eV (77%) too low, the 5 splittings on the surface 0.29 eV (31%) too low and the 3 recombinations 0.28 eV (22%) too high. In rev-vdW-DF2, 29 differences between them of over 0.2 eV (0.87 on average) were 58% off, and 86% had the right sign. So rev-vdW-DF2 missed our pass mark (0.2 eV and 25%, with differences under 50% off and 85% right in sign). RPBE met it. Trends between faces are barely tested. No measured case had a halogen, a precursor or a large ligand, or was on Mo or a silicide.", "A random 162 steps were searched again on PET-MAD alone, about three times as hard and from another seed. In rev-vdW-DF2 its top was over 0.1 eV lower (about 14% of a typical barrier) in 24, and that much higher in 11. Only 10 of the lower ones were converged saddles that lead to the products, and those were at most 0.5 eV lower.", "As a test of the program alone, VASP made r²SCAN+rVV10 single points on the same structures for 1099 steps of smaller fragments without spin. Its barriers differed from our DFT code's by a mean 0.004 eV (0.6% of their mean size), and by at most 0.03."], "outcome": "The top is a saddle that was converged on DFT's forces, with a negative curvature along its mode. DFT relaxations from its two sides gave the structures before and after it. Those could stop at 0.05 eV/Å, so either may be a shelf and no true minimum.", "top_above_the_reactants_eV": {"rev-vdW-DF2": 0.66, "r²SCAN+rVV10": 0.83, "optB88-vdW": 0.69, "RPBE": 0.4, "range": "0.43 eV, 67% of their mean size (0.17 eV without RPBE)"}, "reaction_energy_eV": {"rev-vdW-DF2": -0.1, "r²SCAN+rVV10": 0.01, "optB88-vdW": -0.06, "RPBE": -0.33, "range": "0.34 eV, 272% of their mean size (0.11 eV without RPBE)", "signs": "too near zero to tell"}, "rates": {"about": "By transition-state theory, at kT/h over the highest in free energy of the top and the two sides, with no tunnelling, diffusion or count of equivalent paths. Where two fragments meet, a constant is per site, and is to be multiplied by both coverages. The adsorbate's atoms vibrate harmonically on a rigid slab, with imaginary modes and those under 50 cm⁻¹ raised to that, which understates the entropy of what is loosely bound.", "°C": [200, 300, 400], "forward": {"rev-vdW-DF2_zero_point_change_to_the_top_eV": -0.18, "rev-vdW-DF2_prefactor_over_the_top_at_300_°C_per_s": "2.5e+13", "log10_rate_constant_per_s": {"rev-vdW-DF2": [8.2, 9.2, 9.9], "r²SCAN+rVV10": [6.4, 7.7, 8.6], "optB88-vdW": [7.9, 9.0, 9.7], "RPBE": [11.0, 11.5, 11.8], "range": [4.6, 3.8, 3.2], "range_without_RPBE": [1.8, 1.5, 1.3]}}, "backward": {"rev-vdW-DF2_zero_point_change_to_the_top_eV": -0.02, "rev-vdW-DF2_prefactor_over_the_top_at_300_°C_per_s": "6.1e+12", "log10_rate_constant_per_s": {"rev-vdW-DF2": [4.9, 6.3, 7.3], "r²SCAN+rVV10": [4.2, 5.7, 6.8], "optB88-vdW": [5.0, 6.4, 7.4], "RPBE": [5.2, 6.5, 7.5], "range": [1.0, 0.8, 0.7], "range_without_RPBE": [0.8, 0.7, 0.6]}}}, "in_rev-vdW-DF2": {"apart": {"CHCCCHCCHO*": "C to 2 Ir (×4); C to 1 Ir (×2); O to 2 Ir", "CHCCCHCCO*": "C to 2 Ir (×4); C to 1 Ir (×2)", "H*": "H to 2 Ir"}, "along_the_path": {"before": {"eV_against_the_top_on_the_structures_mesh": -0.05, "parting_C8–H9_Å": 1.2, "bonded": "C to 2 Ir (×4); C to 1 Ir"}, "top": {"eV_against_the_top_on_the_structures_mesh": 0.0, "parting_C8–H9_Å": 1.45, "bonded": "C to 2 Ir (×4); C to 1 Ir; H to 2 Ir"}, "after": {"eV_against_the_top_on_the_structures_mesh": -0.24, "parting_C8–H9_Å": 2.16, "bonded": "C to 2 Ir (×5); C to 1 Ir; H to 2 Ir"}}, "at_the_top": {"bonds_to_the_slab_Å": {"C1–Ir(s)": [2.11, 2.11], "C3–Ir(s)": [2.15, 2.21], "C4–Ir(s)": [2.06, 2.19], "C5–Ir(s)": [2.39], "C7–Ir(s)": [2.05, 2.12], "H9–Ir(s)": [1.88, 1.9]}, "own_bonds_Å": {"C1–C3": 1.42, "C3–C4": 1.36, "C4–C5": 1.44, "C5–C7": 1.44, "C7–C8": 1.47, "C8–O10": 1.19}, "bader_charge_e": -0.74, "bader_charges_e": {"C1": -0.16, "C3": -0.24, "C4": -0.17, "C5": -0.0, "C7": -0.19, "C8": 0.94, "O10": -1.04}, "work_function_eV": {"clean": 5.81, "with_it": 5.41}, "d_band_centre_of_the_bonded_atoms_when_clean_eV": -2.02, "largest_move_of_a_slab_atom_Å": 0.16, "wavenumbers_cm-1": "183i 98 170 249 268 281 300 364 379 393 421 444 504 567 595 682 729 764 805 823 976 1052 1120 1141 1167 1317 1624 1759 3025 3052", "structure_Å": "C1 0.00 0.00 1.58; H2 0.01 0.53 2.54; C3 -0.05 -1.41 1.51; C4 0.03 -2.77 1.62; C5 -0.53 -4.01 2.07; H6 -1.24 -4.01 2.91; C7 0.06 -5.23 1.57; C8 -0.41 -6.49 2.14; H9 0.07 -7.57 1.29; O10 -0.79 -6.85 3.21; Ir(s) 1.38 0.47 0.07; Ir(s) -1.37 0.50 0.05; Ir(s) 1.40 -2.33 0.14; Ir(s) -1.42 -2.23 0.07; Ir(s) -1.46 -4.99 0.10; Ir(s) 1.44 -5.05 0.06; Ir(s) 1.43 -7.74 -0.01; Ir(s) -1.36 -7.71 0.05"}}, "run_times": ["a search for a fragment's poses with the learned potential PET-MAD (90 atoms): 672 s on 16 vCPUs (AMD EPYC).", "a search for a step's saddles with the learned potential PET-MAD (90 atoms): 1,283 s on 16 vCPUs (AMD EPYC).", "rev-vdW-DF2 search for a saddle and its ends in our DFT code, with the learned potential PET-MAD choosing the steps (90 atoms): 1,968 s on 16 vCPUs (Intel Xeon).", "rev-vdW-DF2 relaxation of a slab in our DFT code (80 atoms): 58 s on 16 vCPUs (Intel Xeon).", "rev-vdW-DF2 single point on a slab in our DFT code, with a search for lower electronic states, 3 runs (80 to 90 atoms): 29 to 641 s each on 16 vCPUs (AMD EPYC).", "r²SCAN+rVV10 single point on a slab in our DFT code, with a search for lower electronic states, 2 runs (80 to 90 atoms): 193 to 383 s each on 16 vCPUs (AMD EPYC).", "optB88-vdW single point on a slab in our DFT code, with a search for lower electronic states, 2 runs (80 to 90 atoms): 49 to 82 s each on 16 vCPUs (AMD EPYC).", "RPBE single point on a slab in our DFT code, with a search for lower electronic states, 2 runs (80 to 90 atoms): 56 to 73 s each on 16 vCPUs (AMD EPYC).", "searches for saddles and their ends with a learned potential, and not DFT (90 atoms): 19 s on one shared H100.", "rev-vdW-DF2 force constants of an adsorbate by finite differences in our DFT code, 2 runs (90 atoms): 1,004 to 1,223 s each on 16 vCPUs (Intel Xeon)."]}